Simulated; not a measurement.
{"formula": "TiSe5", "space_group": "Cmcm", "property": "orbital make-up of the electronic states", "method": {"name": "r²SCAN+rVV10, with Löwdin's projections of the states", "program": "our DFT code", "known_error": "In our tests on 61 crystals, our DFT code and VASP agreed within 0.05 eV on a centre and 1 point on a share nine times in ten, but another choice of orbitals often changes a share by 10 to 60% of itself, and typically moves a centre by 0.1 eV, or by 0.3 for an early metal's d and 0.7 for a metal's p."}, "notes": ["Our DFT code projects the states on free atoms' orbitals, made orthogonal by Löwdin's method, and our own script averages over energy, so counts and shares are approximate.", "A shell's centre is the mean energy of the middle 80% of its filled states, over all its element's atoms, and its marks are the means around their 10% and 90% points. Its count includes its share of the bonds, so a formally empty shell has one too.", "Energies are from the Fermi level, and states are counted down to −17 eV. A shell may have gaps between its marks, so its centre is a mean and needn't be a level. Weight in a distant band can pull a mark far out, and the centre too.", "Densities of states are of both spins, and are converged to about 5%, except beside narrow peaks and in dips. Those at the Fermi level are averaged over about 0.1 eV, so beside a steep edge they take in its tail.", "The rest of the states lies in shells that aren't named, such as most elements' outer s, or in no orbital, as between the atoms. Most metals' empty p shells aren't projected on, so their neighbours' counts and shares take in part of that weight.", "These states are calculated without spin–orbit coupling, which would split Se 4p."], "caution": "The crystal's structure or ground state is in some doubt; see the notes after the results.", "values": {"filled_shells": {"Ti 3d": {"electrons_per_atom": 2.8, "centre_eV": -3.0, "lower_mark_eV": -8.0, "upper_mark_eV": -1.5}, "Se 4p": {"electrons_per_atom": 4.2, "centre_eV": -3.87, "lower_mark_eV": -7.1, "upper_mark_eV": -1.7}}, "states_at_the_fermi_level_per_eV_per_atom": 0.008, "mean_states_per_eV_per_atom_in_ranges_from_the_fermi_level": {"−1.5 to 0 eV": 0.19, "−0.3 to 0 eV": 0.008, "0 to 0.3 eV": 0.14, "0 to 1.5 eV": 0.65}, "shares_at_the_fermi_level_percent": {"Se 4p": 55, "Ti 3d": 37, "the rest": 7}, "states_at_the_fermi_level_per_eV_per_atom_of_its_element": {"Ti 3d": 0.017, "Se 4p": 0.005}}, "structure": {"cell": {"a": 3.565, "b": 13.451, "c": 12.182}, "sites": [["Ti", "4c", 0, 0.1819, 0.25], ["Se", "4c", 0, 0.825, 0.25], ["Se", "8f", 0, 0.2841, 0.0634], ["Se", "8f", 0, 0.4314, 0.6543]], "relaxed_in": "r²SCAN+rVV10", "starting_structure": "a calculated one, made by putting other elements into a structure from the Materials Project or the Crystallography Open Database and relaxing it with the learned potential PET-OMat"}, "ground_state": {"method": "r²SCAN+rVV10", "program": "our DFT code", "energy_above_hull_meV_per_atom": 4, "magnetic_order": "none"}, "notes_on_the_results": {"notes": ["Within 1.5 eV of the Fermi level the density of states, per eV and atom and averaged over about 0.1 eV, is highest (1.31) at +1.25 eV. It stays above half of that from +0.73 to +1.48 eV. Unaveraged, it is under 0.002, as in a gap or a very light band, from about −0.17 to +0.07 eV.", "The remaining notes are on the crystal's structure and ground state.", "The ground state's bands, in r²SCAN+rVV10, touch or overlap only slightly, and that functional can close a real gap."]}, "run_times": {"this_property": ["Our DFT code, r²SCAN+rVV10 single point with density of states (12 atoms, 243 k-points, 2,166-point k-mesh for the density of states): 38 s on 16 vCPUs (AMD EPYC)."]}}